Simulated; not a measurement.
{"formula": "Mg2SbN3", "space_group": "Cmc2_1", "property": "point defect", "of": {"defect": "Si on Sb's site"}, "method": {"name": "HSE06 supercell at one k-point, with the atoms held where r²SCAN left them after a search in PBEsol, and corrected for its size", "program": "VASP 6.6.1, with our DFT code for the band gap and the permittivities, and pydefect 0.10.1 for the correction", "known_error": "Only two deep acceptors' levels were checked, which were 0.06 and 0.13 eV deeper than measured; it binds localised holes less deeply than our study in r²SCAN, by up to 2 eV in the widest gaps."}, "notes": ["Charges from +3 to −1 were calculated, in a supercell of 72 atoms whose images lie 10.3 Å apart. There, at one mean-value k-point, away from Γ, VASP relaxed 17 defect structures with PBEsol, and then, with r²SCAN, the best at each charge that the defect held. A relaxation stops, often at its first step in the second functional, once it is predicted to gain under 4 meV more in the first or 8 meV in the second, and that gain is counted. One that runs out of steps may have up to 50 meV left. The size correction (after Kumagai and Oba) uses a static permittivity of 8.1 to 10.4 by axis.", "VASP then ran HSE06 on six of the defect's structures and on the perfect cell, with the atoms held. Those are the states that were stable in r²SCAN or might become so, and the hybrid hasn't tested any other charge. The valence-band top is the perfect cell's highest level, moved by r²SCAN's step from its k-point to the true top, and the gap of 2.7 eV is HSE06's by our DFT code. These values leave out spin–orbit coupling, which hardly changes the ground state's gap.", "Only the nearest neighbours are listed, so longer bonds may be left out.", "The remaining notes are on the crystal's structure and ground state.", "The gap in r²SCAN is typically 20 to 30% too narrow, by our tests."], "caution": "Some of these results are doubtful; see the notes after them.", "values": {"host_band_gap_eV": 2.7, "stable_charges": null, "transition_levels": [{"charges": "+2/0", "above_valence_band_eV": null, "below_conduction_band_eV": null}, {"charges": "0/-1", "above_valence_band_eV": 1.03, "below_conduction_band_eV": 1.67}]}, "structure": {"cell": {"a": 10.257, "b": 5.897, "c": 5.357}, "sites": [["Mg", "8b", 0.1703, 0.1622, 0], ["Sb", "4a", 0, 0.3244, 0.4942], ["N", "4a", 0, 0.347, 0.8752], ["N", "8b", 0.1606, 0.1745, 0.3893]], "relaxed_in": "r²SCAN", "starting_structure": "a calculated one from the Materials Project"}, "ground_state": {"method": "r²SCAN", "program": "our DFT code", "energy_above_hull_meV_per_atom": 0, "magnetic_order": "none"}, "notes_on_the_results": {"notes": ["The study in r²SCAN has these doubts. The closed shell at a charge of +1 came out unstable beside a stable open one, from whose structure it wasn't started. So a lower form or spin of it may have been missed, and its energy and levels aren't settled. The hybrid ran only on its structures, so a level beside a charge of +1 isn't settled here either.", "As the Fermi level rises through the gap, the defect's charge seems to go from +2 to 0, then −1. (+2/0) isn't settled, and came out 0.38 eV above the valence-band top and 2.33 eV below the conduction-band bottom. It takes more than one electron at once (negative U), and there the charge +1 lies 0.25 eV higher. (0/−1) lies 1.03 eV above the valence-band top and 1.67 eV below the conduction-band bottom.", "Counting from the valence-band top, the study from r²SCAN's energies, in the same gap, has (+2/0) unsettled at 0.14 eV; (0/−1) at 1.27 eV. That study's energy at a charge of 0 isn't plain r²SCAN's, whose self-interaction tends to spread a carrier. The trapped hole's energy is taken from its orbital, as calculated in the same structure without that carrier. Not all of that study's levels are settled.", "At a charge of −1, it has 4 N at 1.74 to 1.85 Å, where Sb had 4 N at 1.95 to 2.05 Å. At a charge of 0, with one unpaired electron and 81% of the atoms' spin on two N, it has 4 N at 1.74 to 1.80 Å, where Sb had 4 N at 1.95 to 2.05 Å. At a charge of +2, with one unpaired electron and 88% of the atoms' spin on two N, it has 4 N at 1.71 to 1.76 Å, where Sb had 4 N at 1.95 to 2.05 Å, and lies 0.4 Å off the site, and 2 N atoms have moved 0.9 Å off their sites, and two N have formed a bond of 1.48 Å.", "At a charge of +3, HSE06 leaves a force of 1.9 eV/Å, net of any in the perfect cell, on an atom of a localised state that misses being stable by 0.28 eV, so that state might gain up to some tenths of an eV by relaxing. With self-interaction taken out, the study in r²SCAN traps a hole 1.27 eV from the valence-band top, at a charge of 0. Methods can differ by half an eV or more on such a carrier, even on one structure.", "HSE06 often makes so wide a gap too narrow, by a few tenths of an eV or, in the widest, by over 2 eV, so levels may lie further from one edge or both than is given, and one just inside the true gap may be missed.", "The remaining notes are on the crystal's structure and ground state.", "An estimate puts this formula's other structure higher. It rests on a stored DFT result in our DFT code's r²SCAN+rVV10, shifted by a fit to the scale of our DFT code's r²SCAN. Only the shift depends on a structure that a learned potential relaxed."]}, "run_times": {"this_property": ["Our DFT code, r²SCAN single point (12 atoms, 72 k-points): 8 s on 4 vCPUs (AMD EPYC).", "Our DFT code, HSE06 single point with band energies (12 atoms, 64 k-points, bands at 2 k-points): 38 s on 16 vCPUs (AMD EPYC).", "Our DFT code, r²SCAN single point with band energies (12 atoms, 150 k-points, bands at 4 k-points): 11 s on 4 vCPUs (AMD EPYC).", "Our DFT code, r²SCAN DFPT Γ-point phonons, permittivity and Born charges with their ground state (12 atoms, 96 k-points, further k-points of its own for the field's response): 3.0 min on 4 vCPUs (Intel Xeon Platinum 8488C).", "pydefect, finite-size charge corrections, 28 runs: 2 to 3 s each on 4 vCPUs (AMD EPYC), summing to 63 s.", "Its runs, timed or not, include those on the perfect crystal, and the semilocal search for the defect's structures."]}}